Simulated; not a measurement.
{"formula": "EuIrAgH6", "space_group": "F-43m", "property": "lattice thermal conductivity", "of": {"temperature_K": 600}, "method": {"name": "the phonons' Boltzmann equation with three-phonon, four-phonon and isotope scattering but none by spins, and wave-like tunnelling between branches, on forces from r²SCAN", "program": "The DFT code, phono3py 4.13 and FourPhonon 1.3, with our own scripts for the force constants", "known_error": "In our tests near 300 K, some in PBEsol, crystals that were too anharmonic for this method or had imaginary modes came out at 0.3 to 4 times the measured value."}, "notes": ["The crystal is taken as perfectly ordered, and any mixing of its elements on one kind of site, as in a solid solution, would usually lower the conductivity, and greatly if their masses differ widely.", "The forces are those of the ferromagnetic state that was calculated, at 0 K. Heat that the spins carry is left out, and so is their scattering of phonons. That scattering would lower the lattice's part, above all where the spins are disordered. In our test at 300 K, MnF₂, MnO and MnTe, and NiO and Fe₂O₃ with a U, came out at 0.7 to 1.4 times their measured conductivities, but Cr₂O₃ at 3.4 times.", "Wavevectors q are in the reciprocal axes of the conventional cell.", "The values leave out spin–orbit coupling.", "The remaining notes are on the crystal's structure and ground state.", "r²SCAN can make the volume of a compound of divalent Eu 5% too small.", "r²SCAN puts europium's filled 4f states too high, so the real gap may be much wider than r²SCAN's.", "With spin–orbit coupling a gap in r²SCAN is usually too narrow, so it needn't be nearer the real one than the gap without.", "r²SCAN can choose the wrong magnetic order, or give one to a crystal that really has none."], "caution": "Some of these results are doubtful; see the notes after them.", "structure": {"cell": {"a": 7.217}, "sites": [["Eu", "4a", 0, 0, 0], ["Ir", "4c", 0.25, 0.25, 0.25], ["Ag", "4b", 0.5, 0.5, 0.5], ["H", "24g", 0.018, 0.25, 0.25]], "relaxed_in": "r²SCAN", "starting_structure": "a calculated one, made by putting other elements into a structure from the Materials Project or the Crystallography Open Database and relaxing it with the learned potential PET-OMat"}, "values": {"conductivity_W_per_m_K": null}, "ground_state": {"method": "r²SCAN", "program": "dft", "energy_above_hull_meV_per_atom": 0, "magnetic_order": "ferromagnetic"}, "notes_on_the_results": {"notes": ["The conductivity isn't settled, since in displacements as large as thermal motion's at 600 K the cubic forces are 32.2% of the harmonic ones, and we trust force constants of the lattice at rest only up to 30%. The fitted force constants give no imaginary phonon.", "Its phonons' widths are on average 40.2% of their frequencies, counting none as over 100%, where we trust this perturbation theory only up to 8%. Without four-phonon scattering, whose calculated rates are unsure once they are so high, the mean width would be 8.6%. The solution itself came to 1.04 W/(m K), as a mean over directions. That and the figures below may be far off, and count as no values. In our tests, crystals that were too anharmonic mostly came out at 0.4 to 0.9 times their measured conductivities, but CuI at 4 times. The force constants were fitted to the forces in 72 randomly displaced supercells, without the long-range forces of Born charges, for which the crystal's gap in r²SCAN is too narrow.", "The heat capacity is 2.91 MJ/(m³ K). In displacements as large as classical thermal motion's, the cubic forces are 32% of the harmonic ones. The strongest bonds set that figure, which says little of a loosely held atom. Over all the modes, most of which carry little heat, the phonons' widths are on average 40.2% of their frequencies, and would be 8.6% without four-phonon scattering. Four-phonon collisions make 43% of the scattering of those that carry the heat.", "Half of the heat is carried by phonons below 28 cm⁻¹, and nine tenths below 100, in a spectrum that reaches 2013 and whose widest gap runs from 944 to 1647. Half is carried by free paths of over 4.3 nm, in modes that hold 0.49% of the heat capacity. Half is carried by phonons that are faster than 1.6 km/s, and half by those that live longer than 2.9 ps. These medians follow whichever modes still carry the heat, so more scattering can raise them.", "By frequency, in steps of 20 cm⁻¹ from zero, the shares of the heat are 25, 40, 7, 11, 7, 2 and 5%, with 3% above 140. By branch, counted from the lowest at each wavevector, the first 6 carry 32, 24, 16, 2, 7 and 12%, and the other 21 together 9%.", "These are the 8 modes with the largest shares of the heat on this mesh of 1,331 wavevectors, each with its number of equivalent wavevectors, its frequency, speed and lifetime, and their joint share: branch 1 at q = (2/11, 2/11, 0), ×12, 20 cm⁻¹, 1.6 km/s, 11 ps, 7.0%; branch 3 at q = (1/11, 1/11, 1/11), ×8, 25 cm⁻¹, 3.2 km/s, 3.2 ps, 6.8%; branch 2 at q = (1/11, 1/11, 1/11), ×8, 13 cm⁻¹, 1.6 km/s, 12 ps, 6.7%; branch 1 at q = (1/11, 1/11, 1/11), ×8, 13 cm⁻¹, 1.6 km/s, 12 ps, 6.7%; branch 1 at q = (3/11, 3/11, 1/11), ×24, 29 cm⁻¹, 1.4 km/s, 8.0 ps, 6.0%; branch 3 at q = (2/11, 0, 0), ×6, 28 cm⁻¹, 3.2 km/s, 3.2 ps, 4.8%; branch 2 at q = (3/11, 1/11, 1/11), ×24, 24 cm⁻¹, 1.6 km/s, 2.9 ps, 3.4%; branch 1 at q = (3/11, 1/11, 1/11), ×24, 23 cm⁻¹, 1.4 km/s, 3.0 ps, 2.6%. The modes nearest Γ also stand for the longer waves that the mesh misses, so their shares, and those of the lowest frequencies, depend on the mesh. The four-phonon rates are sampled at random, so the lifetime and share of a mode that is scattered mostly that way can be far off.", "It would be 38% higher without four-phonon scattering, the same with one isotope of each element, and the same by relaxation times, which treat every collision as resisting the flow. Tunnelling between modes gives 78% of it, or 0.81 W/(m K), which is left out of the shares of the heat above. Our own correction for the longest sound waves, which phono3py's mesh samples poorly, gives 3% of the conductivity. In grains of 100 nm, whose walls scatter every phonon, it is 1.02 W/(m K), or 98% as much. That includes 0.81 W/(m K) of tunnelling, which was calculated again with the walls' scattering added to the modes' widths. Of the heat in those grains, tunnelling aside, half is carried below 29 cm⁻¹ and nine tenths below 104, and the lowest three branches carry 69%. Tunnelling isn't calculated again for the mean values without four-phonon scattering and with one isotope of each element, but is held at 0.81 W/(m K).", "By the fitted force constants, the lowest optical mode at Γ is 57 cm⁻¹, with 76% of its kinetic energy on Ag and 14% on Ir; and the lowest mode of the waves that double the cell, at L, is 40 cm⁻¹, moving the atoms mostly across the wavevector, with 38% of its kinetic energy on Ag, 36% on Ir and 25% on Eu. A mode can be low because its atoms are heavy, so these shares needn't show which atom is held most loosely.", "At 600 K its phonons are strongly damped. Heat then also shifts their frequencies, which is left out, and can change the value by a third or more. The widths and the four-phonon share may be too high, and the conductivity too low, since the crystal has stiff bonds, with phonons up to 2013 cm⁻¹, and where such bonds swing, as in a molecular ion, this method can overstate four-phonon scattering. Hydrogen's zero-point motion is large, and its effect on the force constants is left out. In our test, r²SCAN gave LiH 1.5 times its measured conductivity, and NaH 3 times a pressed pellet's.", "A separate calculation of its harmonic spectrum, by frozen waves, found no imaginary mode at its own wavevectors."]}, "run_times": {"this_property": ["Drawing of randomly displaced supercells: 1 s on 4 vCPUs (AMD EPYC).", "r²SCAN single point, 76 runs (spin-polarised): from 16 s (27 atoms, 60 k-points) to 1.8 min (45 atoms, 84 k-points) on 16 vCPUs (Intel Xeon), summing to 61 min.", "phono3py and FourPhonon, phonon Boltzmann transport with three-phonon scattering and randomly sampled four-phonon processes, after a fit of force constants to given forces (9 atoms, 1,331 three-phonon q-points): 48 s on 16 vCPUs (Intel Xeon).", "Together these used 16 vCPU-hours."]}}